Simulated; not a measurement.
{"formula": "Rb2LiSbBr6", "space_group": "Fm-3m", "property": "relaxed structure and formation energy", "method": {"name": "r²SCAN+rVV10", "program": "dft"}, "notes": ["A learned potential took the relaxation's first steps, and DFT finished it. No distortion of lower symmetry was looked for, except any that an order of spins or orbitals brings, so the crystal may be unstable against one.", "The values with spin–orbit coupling rest on a further run, with no atom moved. All the others leave it out.", "The hull is built from a list of measured and predicted phases of these elements, in the same method. Most of those were relaxed by a learned potential and then loosely by DFT, which in a few left the potential's cell as it was.", "The formation energy is relative to bcc Rb, bcc Li, rhombohedral Sb and solid Br₂.", "Our list of phases has no other structure of this formula, so none was compared.", "The relaxed crystal is itself among the listed phases, one from the Materials Project.", "The gap of a halide in r²SCAN+rVV10 is typically 25 to 35% too narrow, by our tests."], "structure": {"cell": {"a": 10.886}, "sites": [["Rb", "8c", 0.25, 0.25, 0.25], ["Li", "4a", 0, 0, 0], ["Sb", "4b", 0.5, 0.5, 0.5], ["Br", "24e", 0.2452, 0, 0]], "relaxed_in": "r²SCAN+rVV10", "before_relaxation": {"source": "a calculated one from the Alexandria database", "space_group": "Fm-3m", "cell": {"a": 11.135}, "sites": [["Rb", "8c", 0.25, 0.25, 0.25], ["Li", "4a", 0, 0, 0], ["Sb", "4b", 0.5, 0.5, 0.5], ["Br", "24e", 0.2474, 0, 0]]}}, "values": {"formation_energy_eV_per_atom": -1.424, "energy_above_hull_meV_per_atom": 27, "cohesive_energy_eV_per_atom": 2.92, "band_gap_eV": 2.59, "gap_is_direct": false, "least_direct_gap_eV": 3.07, "density_g_per_cm3": 4.01, "volume_Å3_per_atom": 32.26, "magnetic_order": "none", "formation_energy_with_spin_orbit_eV_per_atom": -1.417, "band_gap_with_spin_orbit_eV": 2.52, "least_direct_gap_with_spin_orbit_eV": 2.98, "dimensions_of_bonding": 3, "is_polar": false, "nearest_neighbours_Å": {"Li–Br": 2.67, "Sb–Br": 2.77, "Rb–Br": 3.85}, "neighbours": {"Rb": "12 Br at 3.85 Å [RbBr₁₂ cuboctahedron]", "Li": "6 Br at 2.67 Å [LiBr₆ octahedron]", "Sb": "6 Br at 2.77 Å [SbBr₆ octahedron]", "Br": "1 Li at 2.67 Å, 1 Sb at 2.77 Å and 4 Rb at 3.85 Å"}, "lowest_mixture_of_other_formulas": [{"formula": "Rb3Sb2Br9", "space_group": "P2_1/c", "share_of_atoms": 0.467, "formation_energy_eV_per_atom": -1.288, "structure_is_from": "the Materials Project"}, {"formula": "Rb3SbBr6", "space_group": "Pnma", "share_of_atoms": 0.333, "formation_energy_eV_per_atom": -1.505, "structure_is_by_analogy": true}, {"formula": "LiBr", "space_group": "Fm-3m", "share_of_atoms": 0.2, "formation_energy_eV_per_atom": -1.736, "structure_is_from": "the Materials Project"}], "energy_above_that_mixture_meV_per_atom": 27}, "notes_on_the_results": {"notes": ["Through its 6 Br, Li shares corners with 6 Sb. Through its 6 Br, Sb shares corners with 6 Li. That count leaves out Rb.", "No moments survive from a start with parallel spins.", "The band gap is indirect, from X to L. The least direct gap lies at L."], "on_the_method": {"known_error": "On compounds with a large volume per atom in our tests, it missed measured formation enthalpies by 0.06 eV per atom and volumes by 1.7% on average. Its competing phases and elements may have used any of our builds. Put on one zero, their energies agreed within 0.13 meV per atom in nine of ten, but about one magnetic run in fifty ended in another state."}}, "run_times": {"relaxation_and_ground_state": ["The learned potential PET-MAD, first guess at the structure, which DFT may not use (10 atoms): 10 s on 4 vCPUs (AMD EPYC).", "r²SCAN+rVV10 single point, 3 runs (10 atoms): from 8 s (3×3×3 k-mesh) to 13 s (3×3×3 k-mesh, spin-polarised) on 4 vCPUs (Intel Xeon), summing to 32 s.", "r²SCAN+rVV10 relaxation (10 atoms, 3×3×3 k-mesh, 5 steps): 19 s on 4 vCPUs (Intel Xeon).", "r²SCAN+rVV10 single point with band energies, 2 runs (10 atoms, 3×3×3 k-mesh): 9 s (bands at 6 k-points) and 13 s (bands at 22 k-points) on 4 vCPUs (Intel Xeon).", "r²SCAN+rVV10+SOC single point with band energies (10 atoms, 3×3×3 k-mesh, bands at 9 k-points): 6 s on 16 vCPUs (Intel Xeon).", "Together these used 7.1 vCPU-minutes."]}}